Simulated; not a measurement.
{"formula": "Pt2AgB", "space_group": "R-3m", "property": "plasma frequency and Fermi velocity", "method": {"name": "r²SCAN", "program": "The DFT code and BoltzTraP2 26.3.1", "known_error": "In our tests on 28 metals, its plasma frequencies missed the measured ones by 13% in the median and were mostly too high, most of all in the magnets Fe and FeSn, at 1.7 and 2.6 times the measured."}, "notes": ["BoltzTraP2 interpolated the bands from 438 irreducible k-points. The sums over the Fermi surface are at 300 K, without spin–orbit coupling. The plasma frequency is Drude's, unscreened. All electrons are taken to have one mean free path λ, which isn't calculated. Correlations that make electrons heavier are left out."], "structure": {"cell": {"a": 3.143, "c": 20.185}, "sites": [["Pt", "6c", 0, 0, 0.2237], ["Ag", "3a", 0, 0, 0], ["B", "3b", 0, 0, 0.5]], "relaxed_in": "r²SCAN", "starting_structure": "a calculated one from the Alexandria database"}, "values": {"plasma_frequency_eV": 4.95, "rms_fermi_velocity_1e5_m_per_s": 7.16, "resistivity_times_mean_free_path_1e-16_ohm_m2": 16.2, "lowest_plasma_frequency_eV": 4.9, "highest_plasma_frequency_eV": 5.05, "resistivity_times_mean_free_path_along_best_axis_1e-16_ohm_m2": 15.0, "resistivity_times_mean_free_path_along_worst_axis_1e-16_ohm_m2": 19.4}, "ground_state": {"method": "r²SCAN", "program": "dft", "energy_above_hull_meV_per_atom": 90, "magnetic_order": "none"}, "notes_on_the_results": {"notes": ["The plasma frequency is 4.90 eV in the ab plane and 5.05 along c, with a root mean square of 4.95. On their own k-mesh, these sums have 0.26 states per eV and atom at the Fermi level.", "The resistivity times λ is 15.0 × 10⁻¹⁶ Ω m² in the ab plane and 19.4 along c, with a harmonic mean of 16.2.", "The remaining notes are on the crystal's structure and ground state.", "Another structure of this formula, one from Alexandria in space group Cmcm, lies 90 meV per atom below the crystal."]}, "run_times": {"this_property": ["r²SCAN single point with band energies, 3 runs (4 atoms, 800 k-points): from 12 s (bands at 144 k-points) to 20 s (bands at 438 k-points) on 4 vCPUs (Intel Xeon), summing to 50 s.", "BoltzTraP2, band interpolation and Boltzmann transport, 2 runs (4 atoms, 3 bands): 7 s (144 irreducible k-points) and 7 s (438 irreducible k-points) on 4 vCPUs (AMD EPYC).", "Together these used 4.3 vCPU-minutes."]}}